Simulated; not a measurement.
{"material": "LaOs4B4", "space_group": "P4_2/n (86)", "method": "Plane-wave PAW DFT in our DFT code, on a perfect, fully ordered crystal, which may really be disordered, or stable only at another pressure or temperature. The main method, r²SCAN, relaxed it at 0 K within its space group, and searched its primitive cell for a lower electronic or magnetic state. Its Fermi surface is in r²SCAN, PBEsol, LAK (the meta-GGA of Lebeda, Aschebrock and Kümmel), HSE06 and r²SCAN with spin–orbit coupling, all from that structure and any moments, with no further search. Spin–orbit coupling is left out unless it's named. The interpolated bands were cut into sheets at a row of energies, for a thermal mean at 295 K, and Chambers's formula was summed over the electrons' semiclassical orbits on them, without magnetic breakdown. Except in any section on phonons, the scattering isn't calculated. Every state is assumed to have either the same mean free path λ or the same relaxation time, whose size then cancels from the weak-field Hall coefficient.", "definitions": "The Hall tensor R is that of E = (R B) × J, and is negative for electrons. Its mean is a third of its trace. The Hall density is 1/|eR|, from that mean, and counts the carriers only for a single round pocket. ρλ is the resistivity times an equal path, and its mean is that of the mean conductivity. The Hall mobility is the size of the mean R over the mean resistivity, so in an anisotropic metal it mixes directions. It's left out where the anisotropy is extreme, or puts it above the mobility for every choice of axes. The ballistic conductance is per area of the named plane. x lies along a, y in the plane of a and b, and z at right angles to both.", "tests": "Our tests, as shares of a Hall tensor's largest component (or of 0.5e-10 m³/C, if that is more), for assumed scattering: in the main method, finer meshes and sheets moved about 4,000 metals' tensors at 0 K by a median 0.3%, about one in 100 by over 10%, and the worst by 56%. Our own sum over the triangles stands in for the orbits where the usual sheets failed, where ρλ differs over tenfold between directions, or where the tensors at 0 and 295 K lie very far apart. In PBEsol, VASP with BoltzTraP2 repeated 131 cells of up to 8 atoms within a median 2.5% for equal paths and 5% for equal times, though a tenth were over about 20% off, and the worst 73%. The finer settings moved the mean transverse magnetoresistance at 100 T nm by a median 0.3% of itself and up to 20%, where it's over 0.001%. HSE06's k-mesh is twice as coarse as the others', and neither it nor the phonons' meshes were tested.", "lab_check": "Our Hall coefficients missed their lab check, which was fixed beforehand for equal paths. In 15 nonmagnetic compounds at room temperature, two of them silicides and none an aluminide, the main method's differed from the measured ones by a median 59%, with one sign wrong, and 5 of 14 elements' signs were wrong too. For equal times the compounds' differed by 57%, with no sign wrong. With the phonons' own scattering they differed by 39%, with no sign wrong, in the 14 that gave a value. Most of the measurements are of films or were read off figures, and three doubtful ones were left out. Other studies of three of our worst misses, which we looked for only afterwards, differ from those used by up to tenfold and lie nearer to ours, so these figures may overstate our errors up to twofold.", "series": ["Crystals in P4_2/n with 8 B, 2 La and 8 X in the primitive cell: Hall coefficients"], "doubts": ["Some of these results are doubtful; see the notes after them."], "with_the_phonons'_scattering": "Its phonons weren't calculated, so its stability is unchecked too.", "Hall_coefficient_at_295_K_for_assumed_scattering_1e-10_m3_C": {"r²SCAN": {"equal_mean_free_paths": {"field along a": 4.05, "field along c": 2.31, "mean": 3.47}, "equal_relaxation_times": {"field along a": 4.87, "field along c": 2.4, "mean": 4.05}}, "PBEsol": {"equal_mean_free_paths": {"field along a": 3.84, "field along c": 1.59, "mean": 3.09}, "equal_relaxation_times": {"field along a": 5.46, "field along c": 2.39, "mean": 4.44}}, "LAK": {"equal_mean_free_paths": {"field along a": 4.39, "field along c": 3.06, "mean": 3.95}, "equal_relaxation_times": {"field along a": 4.78, "field along c": 3.21, "mean": 4.26}}, "HSE06": {"equal_mean_free_paths": {"field along a": 5.01, "field along c": 5.87, "mean": 5.3}, "equal_relaxation_times": {"field along a": 5.44, "field along c": 4.82, "mean": 5.23}}, "r²SCAN with spin–orbit coupling": {"equal_mean_free_paths": {"field along a": 3.74, "field along c": -0.635, "mean": 2.29}, "equal_relaxation_times": {"field along a": 4.35, "field along c": 1.48, "mean": 3.39}}}, "its_mean_for_equal_paths": {"sign": "All 5 methods with a value have it positive, though they share that assumption.", "range_across_methods_1e-10_m3_C": 3.01, "as_percent_of_their_mean_size": 83.0}, "from_that_mean": {"r²SCAN": {"sign": "as of holes", "Hall_density_1e22_per_cm3": 1.8, "Hall_density_per_atom": 0.233, "Hall_mobility_for_each_nm_of_path_cm2_V_s": 1.7}, "PBEsol": {"sign": "as of holes", "Hall_density_1e22_per_cm3": 2.02, "Hall_density_per_atom": 0.261, "Hall_mobility_for_each_nm_of_path_cm2_V_s": 1.5}, "LAK": {"sign": "as of holes", "Hall_density_1e22_per_cm3": 1.58, "Hall_density_per_atom": 0.204, "Hall_mobility_for_each_nm_of_path_cm2_V_s": 1.93}, "HSE06": {"sign": "as of holes", "Hall_density_1e22_per_cm3": 1.18, "Hall_density_per_atom": 0.152, "Hall_mobility_for_each_nm_of_path_cm2_V_s": 2.55}, "r²SCAN with spin–orbit coupling": {"sign": "as of holes", "Hall_density_1e22_per_cm3": 2.73, "Hall_density_per_atom": 0.353, "Hall_mobility_for_each_nm_of_path_cm2_V_s": 0.938}}, "by_band_in_r²SCAN_for_equal_paths": {"about": "The bands near the Fermi level, upwards in energy, but for those with next to no part. Two that a screw axis sticks together on a face of the zone count as one.", "bands": [{"percent_of_the_conductivity": 0.9, "part_of_the_mean_Hall_coefficient_1e-10_m3_C": 0.442}, {"percent_of_the_conductivity": 6.1, "part_of_the_mean_Hall_coefficient_1e-10_m3_C": 1.38}, {"percent_of_the_conductivity": 42.7, "part_of_the_mean_Hall_coefficient_1e-10_m3_C": 3.35}, {"percent_of_the_conductivity": 50.4, "part_of_the_mean_Hall_coefficient_1e-10_m3_C": -1.7}]}, "magnetoresistance": {"about": "The rise of the resistivity in a field, in % and to no finer than 0.001, for equal paths. It depends only on the field times the path. A mean is over fields and currents along x, y and z. These values have no lab check.", "transverse_mean": {"r²SCAN": {"100 T nm": 2.7, "1000 T nm": 59.0}, "PBEsol": {"100 T nm": 2.9, "1000 T nm": 65.0}, "LAK": {"100 T nm": 2.6, "1000 T nm": 57.0}, "HSE06": {"100 T nm": 2.0, "1000 T nm": 42.0}, "r²SCAN with spin–orbit coupling": {"100 T nm": 1.8, "1000 T nm": 57.0}}, "longitudinal_mean": {"r²SCAN": {"100 T nm": 1.2, "1000 T nm": 23.0}, "PBEsol": {"100 T nm": 1.3, "1000 T nm": 23.0}, "LAK": {"100 T nm": 1.3, "1000 T nm": 24.0}, "HSE06": {"100 T nm": 1.0, "1000 T nm": 19.0}, "r²SCAN with spin–orbit coupling": {"100 T nm": 0.87, "1000 T nm": 21.0}}, "in_r²SCAN_at_100_T_nm": {"field along x": {"current along x": 1.5, "current along y": 3.6, "current along z": 1.2}, "field along y": {"current along x": 3.6, "current along y": 1.5, "current along z": 1.2}, "field along z": {"current along x": 3.3, "current along y": 3.3, "current along z": 0.66}}}, "Fermi_surface": {"r²SCAN": {"rho_lambda_1e-16_ohm_m2": {"along a": 23.4, "along c": 16.2, "mean": 20.4}, "mean_speed_1e5_m_s": 1.97, "ballistic_conductance_1e15_S_m2": {"(001)": 0.43, "(100)": 0.339, "(110)": 0.341, "(101)": 0.41, "(111)": 0.397}}, "PBEsol": {"rho_lambda_1e-16_ohm_m2": {"along a": 23.7, "along c": 16.2, "mean": 20.5}, "mean_speed_1e5_m_s": 1.83, "ballistic_conductance_1e15_S_m2": {"(001)": 0.429, "(100)": 0.336, "(110)": 0.338, "(101)": 0.408, "(111)": 0.394}}, "LAK": {"rho_lambda_1e-16_ohm_m2": {"along a": 23.2, "along c": 16.5, "mean": 20.4}, "mean_speed_1e5_m_s": 2.01, "ballistic_conductance_1e15_S_m2": {"(001)": 0.425, "(100)": 0.341, "(110)": 0.341, "(101)": 0.405, "(111)": 0.393}}, "HSE06": {"rho_lambda_1e-16_ohm_m2": {"along a": 22.5, "along c": 17.9, "mean": 20.7}, "mean_speed_1e5_m_s": 2.55, "ballistic_conductance_1e15_S_m2": {"(001)": 0.395, "(100)": 0.341, "(110)": 0.346, "(101)": 0.386, "(111)": 0.379}}, "r²SCAN with spin–orbit coupling": {"rho_lambda_1e-16_ohm_m2": {"along a": 30.0, "along c": 17.7, "mean": 24.4}, "mean_speed_1e5_m_s": 1.78, "ballistic_conductance_1e15_S_m2": {"(001)": 0.383, "(100)": 0.275, "(110)": 0.271, "(101)": 0.358, "(111)": 0.342}}}, "at_0_K": {"Hall_coefficient_1e-10_m3_C": {"r²SCAN": {"equal_mean_free_paths": {"field along a": 2.97, "field along c": -1.42, "mean": 1.51}, "equal_relaxation_times": {"field along a": 3.5, "field along c": 0.901, "mean": 2.63}}}, "largest_change_of_a_component_with_finer_meshes_and_sheets_in_r²SCAN": {"equal_mean_free_paths": {"1e-10_m3_C": 0.004, "percent_of_the_largest_component": 0.2}, "equal_relaxation_times": {"1e-10_m3_C": 0.008, "percent_of_the_largest_component": 0.2}}}, "copper_calculated_likewise": {"Hall_coefficient_at_295_K_1e-10_m3_C": {"with_the_phonons'_scattering": {"r²SCAN": -0.399, "PBEsol": -0.389, "RPBE": -0.477}, "equal_mean_free_paths": {"r²SCAN": -0.357, "PBEsol": -0.358, "LAK": -0.35, "HSE06": -0.375}, "equal_relaxation_times": {"r²SCAN": -0.452, "PBEsol": -0.453, "LAK": -0.444, "HSE06": -0.472}}, "transverse_magnetoresistance_at_100_T_nm_percent": {"r²SCAN": 0.027, "PBEsol": 0.027, "LAK": 0.027, "HSE06": 0.028}}, "structure_in_r²SCAN": {"conventional_cell": {"lengths_A": [7.64, 7.64, 3.9846], "angles_deg": [90.0, 90.0, 90.0]}, "primitive_vectors_A": [[7.64, 0.0, 0.0], [0.0, 7.64, 0.0], [0.0, 0.0, 3.9846]], "fractional_sites": [["La", 0.0, 0.0, 0.0], ["La", 0.5, 0.5, 0.5], ["Os", 0.855, 0.3942, 0.8909], ["Os", 0.145, 0.6058, 0.8909], ["Os", 0.1058, 0.355, 0.3909], ["Os", 0.8942, 0.645, 0.3909], ["Os", 0.645, 0.1058, 0.6091], ["Os", 0.355, 0.8942, 0.6091], ["Os", 0.3942, 0.145, 0.1091], ["Os", 0.6058, 0.855, 0.1091], ["B", 0.7812, 0.6643, 0.8914], ["B", 0.2188, 0.3357, 0.8914], ["B", 0.8357, 0.2812, 0.3914], ["B", 0.1643, 0.7188, 0.3914], ["B", 0.7188, 0.8357, 0.6086], ["B", 0.2812, 0.1643, 0.6086], ["B", 0.6643, 0.2188, 0.1086], ["B", 0.3357, 0.7812, 0.1086]]}, "notes_on_the_results": {"doubts": ["In HSE06 the program warned of a possible lower state, with a gap or unpaired spins, though true metals can get that warning too. None was searched for."]}, "run_times": ["r²SCAN relaxation of the crystal, with a search for lower electronic states, in our DFT code (18 atoms): 250 s on 32 vCPUs (AMD EPYC).", "r²SCAN Fermi sheets at 295 K, with their orbits in a magnetic field, in our DFT code (18 atoms): 450 s on 16 vCPUs (Intel Xeon).", "r²SCAN Fermi sheets at 0 K, with their orbits in a magnetic field, in our DFT code, 2 runs (18 atoms): 37 to 153 s each on 16 vCPUs (AMD EPYC, Intel Xeon).", "PBEsol Fermi sheets at 295 K, with their orbits in a magnetic field, in our DFT code (18 atoms): 190 s on 16 vCPUs (AMD EPYC).", "LAK Fermi sheets at 295 K, with their orbits in a magnetic field, in our DFT code (18 atoms): 368 s on 16 vCPUs (Intel Xeon).", "HSE06 Fermi sheets at 295 K, with their orbits in a magnetic field, in our DFT code (18 atoms): 526 s on 16 vCPUs (Intel Xeon).", "r²SCAN with spin–orbit coupling Fermi sheets at 295 K, with their orbits in a magnetic field, in our DFT code (18 atoms): 362 s on 16 vCPUs (AMD EPYC)."]}